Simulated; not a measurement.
{"formula": "Zr2VSi2", "space_group": "P4/mbm", "property": "orbital make-up of the electronic states", "method": {"name": "r²SCAN, with Löwdin's projections of the states", "program": "our DFT code", "known_error": "In our tests on 61 crystals, our DFT code and VASP agreed within 0.05 eV on a centre and 1 point on a share nine times in ten, but another choice of orbitals often changes a share by 10 to 60% of itself, and typically moves a centre by 0.1 eV, or by 0.3 for an early metal's d and 0.7 for a metal's p."}, "notes": ["Our DFT code projects the states on free atoms' orbitals, made orthogonal by Löwdin's method, and our own script averages over energy, so counts and shares are approximate.", "A shell's centre is the mean energy of the middle 80% of its filled states, over all its element's atoms, and its marks are the means around their 10% and 90% points. Its count includes its share of the bonds, so a formally empty shell has one too.", "Energies are from the Fermi level, and states are counted down to −17 eV. A shell may have gaps between its marks, so its centre is a mean and needn't be a level. Weight in a distant band can pull a mark far out, and the centre too.", "Densities of states are of both spins, and are converged to about 5%, except beside narrow peaks and in dips. Those at the Fermi level are averaged over about 0.1 eV, so beside a steep edge they take in its tail.", "The rest of the states lies in shells that aren't named, such as most elements' outer s, or in no orbital, as between the atoms. Most metals' empty p shells aren't projected on, so their neighbours' counts and shares take in part of that weight.", "The remaining notes are on the crystal's structure and ground state.", "r²SCAN can give a metal moments that are too large, or that the real one lacks, and can choose the wrong order."], "structure": {"cell": {"a": 6.696, "c": 3.817}, "sites": [["Zr", "4g", 0.1742, 0.6742, 0], ["V", "2b", 0, 0, 0.5], ["Si", "4h", 0.372, 0.872, 0.5]], "relaxed_in": "r²SCAN", "starting_structure": "a calculated one from the Alexandria database"}, "values": {"filled_shells": {"Zr 4d": {"electrons_per_atom": 3.2, "centre_eV": -2.34, "lower_mark_eV": -6.2, "upper_mark_eV": -0.6}, "V 3d": {"electrons_per_atom": 3.8, "centre_eV": -1.46, "lower_mark_eV": -3.4, "upper_mark_eV": -0.4}, "Si 3p": {"electrons_per_atom": 3.0, "centre_eV": -3.32, "lower_mark_eV": -6.1, "upper_mark_eV": -1.6}}, "states_at_the_fermi_level_per_eV_per_atom": 0.55, "mean_states_per_eV_per_atom_in_ranges_from_the_fermi_level": {"−1.5 to 0 eV": 0.71, "−0.3 to 0 eV": 0.54, "0 to 0.3 eV": 0.54, "0 to 1.5 eV": 0.68}, "shares_at_the_fermi_level_percent": {"Zr 4d": 48, "V 3d": 39, "Si 3p": 6, "the rest": 7}, "states_at_the_fermi_level_per_eV_per_atom_of_its_element": {"Zr 4d": 0.67, "V 3d": 1.07, "Si 3p": 0.079}}, "ground_state": {"method": "r²SCAN", "program": "our DFT code", "energy_above_hull_meV_per_atom": 57, "magnetic_order": "antiferromagnetic"}, "notes_on_the_results": {"notes": ["Within 1.5 eV of the Fermi level the density of states, per eV and atom and averaged over about 0.1 eV, is highest (1.17) at the lower end of that range. Within 1.5 eV of the Fermi level it is lowest (0.32) at −0.40 eV."]}, "run_times": {"this_property": ["Our DFT code, r²SCAN single point with density of states (20 atoms, 6×6×6 k-mesh, 11×11×11 k-mesh for the density of states, spin-polarised): 72 s on 16 vCPUs (AMD EPYC)."]}}